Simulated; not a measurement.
{"material": "amorphous SiO₂/largely crystalline HfO₂ with an oxide layer of 75% Ti and 25% Dy", "family": "dipole layers between amorphous silica and largely crystalline hafnia", "design": {"dopant": "Dy", "codopant": "Ti", "share": 75}, "added_cations_1e14_per_cm2": {"Dy": 1.81, "Ti": 5.44}, "method": "Learned potentials made this structure. NEP89 quenched the two films, and PET-MAD relaxed them, and then, with every mass set to 25 u, melted the middle of the stack at 5000 K, held it at 3200 K for 4.5 ps, cooled it to 1400 K in 9 ps and then to 100 K, and relaxed it. r²SCAN in our DFT code at 500 eV (PAW, Γ point, dipole correction) then relaxed it for up to 12 steps, towards 0.12 eV/Å. Atoms tagged 0 stayed where the potentials put them, and those tagged 2 moved as one body. The undoped stacks' and crystalline oxides' values were calculated beforehand in our DFT code, with the same PAW files. A threshold shift is the vacuum step of a blank, which is the same stack with a layer of HfO₂, less this stack's. The learned potential is poor for open 4f shells, so it melted Y in place of Dy, and only the DFT relaxation tells the two apart. There Dy is trivalent, with its 4f electrons held in the core, so their levels are left out of the gap.", "check_against_measurements": "This method missed its check: for six elements, differences between mean shifts were 0.32 V off, where 0.25 was allowed and predicting no change gives 0.44. That supports a large change's direction, and not its size. The other quantities are unchecked. Measured with Dy alone, in other stacks: about −0.25 V from a 1 nm cap, of which an unknown share reached the interface (Van Elshocht et al., Journal of Vacuum Science and Technology B 27, 209, 2009). Measured with Ti alone, in other stacks: about +0.25 V for 1 nm of its oxide (Maeng et al., Applied Physics Letters 96, 082905, 2010).", "limits": "There is no silicon channel, gate metal or fixed charge, and the layer was put at the interface by hand. The potentials have no explicit long-range electrostatics. PET-MAD's energies favour large dipoles more than r²SCAN's do, so it probably exaggerates differences between layers. The slab's free faces can set its gap. The melt's height is fixed by an assumed volume for each oxide, which the added thickness mostly repeats.", "note": "This is one small glass. Its step scatters from glass to glass by 0.6 to 1.2 V, depending on the layer, so only the mean of many is a prediction. A state's shares are as our DFT code divides it among the atoms, and another division would give other shares.", "caution": "Some of these results are doubtful; see the notes after them.", "zero_of_the_shifts": "The blank only adds HfO₂ to HfO₂, which should shift nothing, yet its vacuum step lies 0.26 ± 0.05 V from that of the stack with no layer, for an unknown cause. So the zero of these shifts is unsure by about that much, and those from the blank were mostly more negative than the measured ones. This layer's mean shift is negative from the blank and positive from the stack with no layer, so the calculation doesn't show which way it moves a threshold.", "threshold_shift_of_all_cells_V": {"mean": -0.011, "standard_error": 0.064, "cells": 127, "mean_from_the_stack_with_no_layer": 0.257}, "r2SCAN": {"vacuum_step_hafnia_less_silica_eV": -0.451, "slab_gap_eV": 3.238, "highest_filled_state_shares": {"O": 0.95, "Si": 0.0, "Hf": 0.05, "Ti": 0.0, "Dy": 0.0}, "lowest_empty_state_shares": {"O": 0.2, "Si": 0.01, "Hf": 0.02, "Ti": 0.77, "Dy": 0.0}, "threshold_shift_V": -0.72, "largest_force_left_eV_per_angstrom": 0.091, "dopants": {"Dy": {"effective_coordination_number": 3.65, "oxygen_bond_angstrom": 2.153, "share_of_its_oxygens_on_Si": 0.38, "share_of_its_oxygens_on_Hf": 0.38}, "Ti": {"effective_coordination_number": 4.09, "oxygen_bond_angstrom": 1.844, "share_of_its_oxygens_on_Si": 0.29, "share_of_its_oxygens_on_Hf": 0.52}}, "Si_O_Si_bridges": 44, "oxygens_on_one_Si": 8, "O_O_bonds": 0}, "structure_from_the_learned_potentials": {"cell_angstrom": [10.5, 10.5, 29.0], "elements": "O O O O O Si Si O O O O O O O Si O O Si O O O Si Si Si Si O O Si O O O Si O Si O O O O O O O Si O O O Si O Si O O Si Si O O Si O Si O O Si Si O O O Si O Si O O Si O Si Hf Hf Hf Hf Hf O O O O Hf O O Hf O Hf Hf Hf O O O O Hf O Hf O O O O O O O O O O O O O O O Hf Hf O Hf O Hf O O O Hf O Hf O O O O Hf O Hf O Hf Hf Hf O O O O O O O O O Hf O O O O O O O O Ti Dy O Ti Ti O O O O Ti O O Ti Ti Dy", "tags": "11101111001111100001111010001011000001101101100001000001001011000110000121212121212221212211122211122221221121121221221211112211111121221221221111111111111111111111111", "positions_angstrom": [[2.904, 2.963, 12.108], [2.558, 8.662, 10.797], [2.195, 4.801, 10.154], [6.349, 4.383, 5.754], [6.75, 8.943, 9.365], [2.692, 9.737, 12.073], [1.684, 3.58, 11.229], [7.236, 6.922, 13.966], [3.03, 7.819, 6.106], [0.044, 4.913, 8.484], [10.332, 0.455, 9.706], [7.995, 3.225, 12.161], [8.799, 10.263, 12.339], [8.95, 5.528, 11.68], [1.217, 0.911, 10.325], [4.617, 9.996, 6.274], [5.6, 1.878, 5.76], [1.66, 4.864, 8.541], [2.139, 3.711, 7.508], [0.294, 3.803, 12.032], [7.664, 7.996, 11.643], [6.477, 3.342, 11.559], [2.51, 9.279, 9.291], [7.954, 4.515, 6.018], [6.421, 7.885, 10.622], [3.749, 8.804, 8.455], [10.024, 2.492, 7.44], [2.183, 3.877, 5.887], [6.588, 2.86, 9.977], [4.959, 3.397, 7.833], [8.336, 9.342, 14.821], [9.25, 3.965, 11.436], [3.728, 3.622, 5.458], [8.817, 10.15, 6.154], [9.662, 0.844, 5.422], [1.021, 2.878, 5.292], [1.15, 9.013, 8.453], [5.078, 7.842, 11.442], [6.44, 6.606, 9.508], [2.187, 6.271, 7.945], [1.285, 2.487, 10.129], [4.102, 1.894, 11.656], [5.723, 0.973, 8.233], [9.609, 8.62, 10.131], [2.477, 0.377, 9.449], [6.803, 7.678, 8.305], [1.872, 5.429, 5.479], [10.202, 9.527, 8.937], [5.679, 7.827, 7.136], [2.79, 1.263, 14.438], [5.149, 3.364, 6.206], [10.038, 2.383, 5.812], [9.385, 9.998, 7.655], [8.171, 4.303, 7.634], [5.798, 0.552, 6.651], [4.174, 2.215, 10.063], [9.48, 3.697, 8.382], [8.848, 3.365, 5.272], [7.947, 1.37, 14.443], [4.233, 8.568, 6.941], [9.072, 8.813, 11.659], [9.21, 3.38, 9.928], [7.244, 10.468, 6.271], [8.555, 5.945, 5.502], [9.135, 7.288, 6.221], [5.511, 2.262, 12.365], [5.395, 2.357, 9.013], [8.223, 7.359, 7.58], [0.26, 7.228, 6.399], [1.817, 6.752, 6.434], [8.934, 8.699, 5.419], [8.892, 0.147, 13.95], [0.917, 1.366, 23.292], [4.554, 1.404, 19.524], [3.512, 3.116, 22.207], [2.658, 6.525, 18.298], [8.76, 6.616, 22.184], [3.736, 3.218, 20.039], [2.396, 4.865, 21.911], [1.452, 3.587, 14.948], [7.64, 4.867, 21.899], [10.495, 4.644, 16.081], [4.883, 3.12, 23.68], [7.325, 10.111, 23.717], [6.177, 1.365, 23.303], [3.898, 6.524, 20.045], [3.513, 6.618, 22.204], [10.222, 4.648, 19.58], [8.758, 10.116, 22.183], [2.069, 3.114, 23.728], [9.198, 6.566, 20.013], [10.429, 0.541, 14.236], [4.2, 5.134, 17.822], [6.177, 4.866, 23.3], [10.127, 3.116, 23.659], [0.922, 4.864, 23.294], [8.835, 3.075, 20.087], [3.909, 0.317, 11.939], [2.88, 5.581, 13.079], [4.922, 1.372, 21.722], [4.922, 8.366, 21.72], [7.326, 6.616, 23.715], [2.068, 6.617, 23.721], [8.768, 10.173, 20.12], [7.642, 8.366, 21.896], [10.169, 1.37, 21.702], [6.39, 1.727, 16.717], [4.272, 6.577, 15.381], [10.17, 8.37, 21.704], [3.815, 0.956, 17.698], [8.954, 8.331, 17.998], [6.179, 8.364, 23.299], [7.968, 6.648, 18.332], [7.325, 3.117, 23.717], [0.921, 8.367, 23.291], [6.836, 7.028, 16.562], [3.51, 10.119, 22.203], [4.881, 10.119, 23.675], [0.62, 0.053, 18.875], [2.067, 10.117, 23.724], [2.975, 4.948, 14.896], [1.39, 8.154, 18.594], [7.724, 1.379, 19.547], [5.356, 9.26, 15.031], [10.128, 6.617, 23.658], [4.881, 6.618, 23.68], [0.621, 3.12, 18.512], [5.141, 8.58, 19.651], [1.746, 5.714, 16.448], [5.118, 4.708, 19.589], [6.097, 10.452, 19.459], [2.421, 9.885, 17.972], [8.758, 3.117, 22.184], [10.121, 8.765, 19.473], [2.394, 1.369, 21.909], [10.17, 4.865, 21.706], [4.522, 3.767, 15.417], [2.396, 8.37, 21.91], [4.92, 4.871, 21.721], [9.467, 5.249, 17.736], [10.125, 10.122, 23.657], [7.641, 1.366, 21.905], [6.485, 7.181, 19.53], [5.814, 5.142, 16.403], [1.43, 5.537, 19.397], [3.505, 10.128, 20.008], [6.145, 2.682, 19.526], [8.682, 1.385, 17.808], [1.372, 0.919, 16.689], [5.72, 4.744, 11.66], [9.756, 5.642, 14.556], [2.66, 9.122, 16.084], [1.182, 1.649, 14.988], [4.585, 1.441, 15.673], [2.888, 8.81, 13.36], [0.057, 1.605, 17.842], [8.904, 6.495, 13.223], [6.67, 4.929, 18.223], [1.389, 0.237, 11.811], [7.389, 4.047, 15.732], [3.938, 8.316, 18.109], [6.944, 8.233, 15.134], [9.928, 7.928, 12.723], [9.934, 2.659, 16.123], [7.907, 2.322, 16.035], [3.731, 8.363, 14.944], [4.046, 5.989, 11.396]]}, "structure_after_r2SCAN": {"cell_angstrom": [10.5, 10.5, 29.0], "elements": "O O O O O Si Si O O O O O O O Si O O Si O O O Si Si Si Si O O Si O O O Si O Si O O O O O O O Si O O O Si O Si O O Si Si O O Si O Si O O Si Si O O O Si O Si O O Si O Si Hf Hf Hf Hf Hf O O O O Hf O O Hf O Hf Hf Hf O O O O Hf O Hf O O O O O O O O O O O O O O O Hf Hf O Hf O Hf O O O Hf O Hf O O O O Hf O Hf O Hf Hf Hf O O O O O O O O O Hf O O O O O O O O Ti Dy O Ti Ti O O O O Ti O O Ti Ti Dy", "tags": "11101111001111100001111010001011000001101101100001000001001011000110000121212121212221212211122211122221221121121221221211112211111121221221221111111111111111111111111", "positions_angstrom": [[2.878, 2.968, 12.082], [2.55, 8.716, 10.773], [2.192, 4.823, 10.14], [6.349, 4.383, 5.754], [6.743, 8.972, 9.321], [2.686, 9.798, 12.037], [1.671, 3.61, 11.216], [7.273, 6.99, 13.928], [3.03, 7.819, 6.106], [0.044, 4.913, 8.484], [10.339, 0.473, 9.668], [7.966, 3.319, 12.151], [8.835, 10.364, 12.251], [8.976, 5.598, 11.656], [1.22, 0.96, 10.266], [4.617, 9.996, 6.274], [5.6, 1.878, 5.76], [1.66, 4.864, 8.541], [2.139, 3.711, 7.508], [0.28, 3.822, 12.018], [7.636, 8.116, 11.633], [6.452, 3.398, 11.546], [2.508, 9.316, 9.268], [7.954, 4.515, 6.018], [6.41, 7.955, 10.61], [3.749, 8.804, 8.455], [10.024, 2.492, 7.44], [2.183, 3.877, 5.887], [6.579, 2.869, 9.978], [4.959, 3.397, 7.833], [8.348, 9.505, 14.709], [9.237, 4.029, 11.427], [3.728, 3.622, 5.458], [8.817, 10.15, 6.154], [9.662, 0.844, 5.422], [1.021, 2.878, 5.292], [1.15, 9.013, 8.453], [5.06, 7.913, 11.418], [6.436, 6.642, 9.527], [2.187, 6.271, 7.945], [1.271, 2.538, 10.089], [4.095, 1.924, 11.653], [5.723, 0.973, 8.233], [9.607, 8.627, 10.123], [2.471, 0.419, 9.376], [6.803, 7.678, 8.305], [1.872, 5.429, 5.479], [10.202, 9.527, 8.937], [5.679, 7.827, 7.136], [2.829, 1.337, 14.34], [5.149, 3.364, 6.206], [10.038, 2.383, 5.812], [9.385, 9.998, 7.655], [8.171, 4.303, 7.634], [5.798, 0.552, 6.651], [4.166, 2.228, 10.056], [9.48, 3.697, 8.382], [8.848, 3.365, 5.272], [7.972, 1.536, 14.305], [4.233, 8.568, 6.941], [9.07, 8.874, 11.649], [9.196, 3.402, 9.929], [7.244, 10.468, 6.271], [8.555, 5.945, 5.502], [9.135, 7.288, 6.221], [5.492, 2.322, 12.37], [5.392, 2.358, 9.015], [8.223, 7.359, 7.58], [0.26, 7.228, 6.399], [1.817, 6.752, 6.434], [8.934, 8.699, 5.419], [8.919, 0.304, 13.847], [0.932, 1.732, 23.165], [4.561, 1.757, 19.4], [3.526, 3.482, 22.08], [2.684, 6.861, 18.183], [8.775, 6.982, 22.057], [3.739, 3.563, 19.914], [2.41, 5.231, 21.784], [1.599, 3.726, 14.998], [7.655, 5.233, 21.772], [10.6, 4.772, 16.143], [4.897, 3.486, 23.554], [7.339, 10.477, 23.59], [6.191, 1.731, 23.176], [3.935, 6.872, 19.905], [3.527, 6.984, 22.077], [10.215, 5.029, 19.45], [8.773, 10.482, 22.056], [2.084, 3.48, 23.601], [9.238, 6.92, 19.886], [10.454, 0.696, 14.129], [4.227, 5.452, 17.697], [6.192, 5.232, 23.174], [10.142, 3.482, 23.532], [0.936, 5.23, 23.167], [8.887, 3.42, 19.939], [3.933, 0.339, 11.9], [2.864, 5.632, 12.995], [4.937, 1.738, 21.595], [4.937, 8.732, 21.593], [7.34, 6.982, 23.588], [2.082, 6.983, 23.594], [8.791, 10.542, 19.99], [7.656, 8.732, 21.769], [10.184, 1.736, 21.575], [6.457, 1.793, 16.598], [4.316, 6.815, 15.263], [10.184, 8.736, 21.577], [3.819, 1.308, 17.571], [9.042, 8.703, 17.866], [6.193, 8.73, 23.172], [8.015, 7.05, 18.194], [7.34, 3.483, 23.59], [0.936, 8.733, 23.164], [6.854, 7.343, 16.462], [3.525, 10.485, 22.076], [4.896, 10.485, 23.548], [0.666, 0.428, 18.776], [2.081, 10.483, 23.598], [3.013, 5.176, 14.864], [1.437, 8.498, 18.544], [7.733, 1.726, 19.422], [5.36, 9.457, 14.876], [10.143, 6.983, 23.531], [4.896, 6.984, 23.553], [0.571, 3.592, 18.109], [5.172, 8.95, 19.534], [1.791, 5.984, 16.361], [5.125, 5.04, 19.469], [6.112, 10.823, 19.362], [2.457, 10.2, 17.862], [8.773, 3.483, 22.057], [10.16, 9.135, 19.368], [2.408, 1.735, 21.782], [10.184, 5.231, 21.579], [4.573, 4.014, 15.371], [2.411, 8.736, 21.784], [4.934, 5.237, 21.594], [9.452, 5.615, 17.611], [10.14, 10.488, 23.53], [7.655, 1.732, 21.779], [6.577, 7.642, 19.402], [5.872, 5.441, 16.318], [1.456, 5.846, 19.261], [3.52, 10.485, 19.882], [6.151, 3.038, 19.355], [8.723, 1.703, 17.697], [1.378, 1.16, 16.566], [5.678, 4.79, 11.612], [9.826, 5.695, 14.545], [2.623, 9.323, 16.022], [1.229, 1.82, 14.849], [4.609, 1.784, 15.573], [2.824, 8.873, 13.32], [0.077, 1.919, 17.689], [8.954, 6.537, 13.242], [6.698, 5.316, 18.148], [1.41, 0.316, 11.757], [7.355, 4.218, 15.679], [3.991, 8.66, 17.984], [6.933, 8.422, 14.963], [9.928, 8.0, 12.712], [9.941, 2.824, 15.916], [7.925, 2.502, 15.901], [3.736, 8.588, 14.896], [4.028, 6.06, 11.329]]}, "notes_on_the_results": {"known_limit": "Where our DFT code holds a lanthanide's 4f shell in the core, it uses pslibrary's PAW files with an added f projector. That projector was set by agreement with VASP, so a repeat in VASP isn't wholly independent. "}, "run_times": ["melt and quench of 2 cells with the learned potential PET-MAD, 64 runs (167 atoms): 2,048 to 5,146 s each on 4 vCPUs (AMD EPYC, Intel Xeon).", "r²SCAN relaxation in our DFT code, 127 runs (167 atoms): 100 to 1,174 s each on 16 vCPUs (AMD EPYC, Intel Xeon).", "HSE06 single point in our DFT code, 4 runs (167 atoms): 507 to 1,115 s each on 16 vCPUs (AMD EPYC, Intel Xeon)."]}